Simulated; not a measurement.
{"formula": "Ta2W2O11", "space_group": "C2", "property": "large polarons", "method": {"name": "r²SCAN, by Fröhlich's model and Feynman's solution of it, from the band masses, the Born charges and the vibrations at Γ", "program": "dft", "known_error": "In our tests on six simple semiconductors and halides, the electrons' coupling lay within 20% of the value that follows from measurements in five (listed by Devreese, arXiv:cond-mat/0004497) and was half of it in CuCl (whose measured phonon we took from memory), and holes, edges of d or f bands and compounds of Pb, Bi or Po weren't tested."}, "notes": ["Spin–orbit coupling is left out. Where an edge is made of the levels of Ta or W, other than s levels, it can change that carrier's mass severalfold, and the other values change with the mass.", "Masses are in electron masses, at the polar phonons' energy from each band edge, and α is the Fröhlich coupling. The model leaves out short-range forces, which can trap a carrier whatever its α.", "Here k is in the reciprocal vectors of the cell that is given.", "The remaining notes are on the crystal's structure and ground state.", "The gap in r²SCAN is typically 20 to 30% too narrow, by our tests.", "With spin–orbit coupling a gap in r²SCAN is usually too narrow, so it needn't be nearer the real one than the gap without."], "caution": "Some of these results are doubtful; see the notes after them.", "values": {"electron_frohlich_coupling": null, "electron_polaron_binding_meV": null, "electron_polaron_mass_m_e": null, "hole_frohlich_coupling": null, "hole_polaron_binding_meV": null, "hole_polaron_mass_m_e": null, "mean_longitudinal_polar_phonon_meV": null}, "structure": {"cell": {"a": 12.588, "b": 7.232, "c": 13.861, "beta": 114.86}, "sites": [["Ta", "4c", 0.2332, 0, 0.2717], ["Ta", "4c", 0.2492, 0.3315, 0.9613], ["W", "2a", 0, 0.1079, 0], ["W", "2b", 0, 0.5818, 0.5], ["W", "4c", 0.2296, 0.2729, 0.4878], ["O", "4c", 0.0904, 0.3635, 0.4727], ["O", "4c", 0.095, 0.2693, 0.9717], ["O", "4c", 0.0976, 0.7361, 0.4765], ["O", "4c", 0.0937, 0.9031, 0.98], ["O", "4c", 0.1058, 0.0885, 0.1491], ["O", "4c", 0.1054, 0.5605, 0.646], ["O", "4c", 0.1995, 0.8343, 0.3528], ["O", "4c", 0.2021, 0.2155, 0.3522], ["O", "4c", 0.2136, 0.5807, 0.9925], ["O", "4c", 0.2201, 0.3408, 0.8185], ["O", "4c", 0.222, 0.0346, 0.5246]], "relaxed_in": "r²SCAN", "starting_structure": "a calculated one from the Alexandria database"}, "ground_state": {"method": "r²SCAN", "program": "dft", "energy_above_hull_meV_per_atom": 111, "magnetic_order": "none"}, "notes_on_the_results": {"notes": ["A vibration at Γ is imaginary, at 27i cm⁻¹, so the crystal would distort. That vibration's kinetic energy is 53% O, 26% Ta and 20% W.", "ε∞ is 3.74. What follows is for the undistorted crystal, and leaves out any vibration that stays imaginary with the long wave's own field. By the others, 1/ε∞ − 1/ε₀, as a mean over directions, is 0.226. The longitudinal polar modes that screen most lie between 26 and 112 meV. One mean stands for them only roughly. Of all this, only ε∞ counts as a value.", "Electrons, at the zone-boundary point k = (0, 0, 0.5): the conductivity mass is 1.7, and α uses ⟨√m⟩² = 3.7. Summed over the polar modes, α is 6.31, and with a mean phonon of 72 meV the length √(ħ/2mω) is 3.8 Å. The polaron is bound by 514 meV, and its mass is 50. With the band's anisotropy, the coupling is taken to add to the polaron's mass as α = 7.89 would in a round band. By direction and band, the masses run from about 0.87 to 50 or more, so one mass stands for them only roughly. The polaron's binding and mass are unsure, since so strongly coupled a carrier may well trap itself and hop, which a large polaron's model doesn't describe. None of these numbers for the electrons counts as a value, since the crystal would distort.", "Holes, at a point near k = (1, 0.2, 0): the conductivity mass is 3.1, and α uses ⟨√m⟩² = 6.2. Summed over the polar modes, α is 8.29, and with a mean phonon of 72 meV the length √(ħ/2mω) is 2.9 Å. The polaron is bound by 732 meV, and its mass is 1100. With the band's anisotropy, the coupling is taken to add to the polaron's mass as α = 12.60 would in a round band. By direction and band, the masses run from about 1.2 to 130 or more, so one mass stands for them only roughly. The polaron's binding and mass are unsure, since so strongly coupled a carrier may well trap itself and hop, which a large polaron's model doesn't describe. None of these numbers for the holes counts as a value, since the crystal would distort.", "The remaining notes are on the crystal's structure and ground state.", "Another structure of this formula, one from OQMD in space group R-3m, lies 77 meV per atom below the crystal."]}, "run_times": {"this_property": ["r²SCAN DFPT Γ-point phonons, permittivity and Born charges with their ground state (30 atoms, 30 k-points, further k-points of its own for the field's response): 4.7 min on 16 vCPUs (Intel Xeon).", "r²SCAN single point with band energies, 2 runs (30 atoms, 15 k-points): 84 s (bands at 105 k-points) and 2.6 min (bands at 197 k-points) on 16 vCPUs (Intel Xeon).", "r²SCAN single point with band energies (30 atoms, 15 k-points, bands at 1 k-point): 33 s on 4 vCPUs (Intel Xeon).", "Together these used 2.4 vCPU-hours."]}}